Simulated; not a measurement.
{"formula": "Y3Mn2Ga9", "space_group": "Immm", "property": "orbital make-up of the electronic states", "method": {"name": "r²SCAN, with Löwdin's projections of the states", "program": "our DFT code", "known_error": "In our tests on 61 crystals, our DFT code and VASP agreed within 0.05 eV on a centre and 1 point on a share nine times in ten, but another choice of orbitals often changes a share by 10 to 60% of itself, and typically moves a centre by 0.1 eV, or by 0.3 for an early metal's d and 0.7 for a metal's p."}, "notes": ["Our DFT code projects the states on free atoms' orbitals, made orthogonal by Löwdin's method, and our own script averages over energy, so counts and shares are approximate.", "A shell's centre is the mean energy of the middle 80% of its filled states, over all its element's atoms, and its marks are the means around their 10% and 90% points. Its count includes its share of the bonds, so a formally empty shell has one too.", "Energies are from the Fermi level, and states are counted down to −12 eV, or −17 for Y 4d, Ga 4s and Ga 4p. A shell may have gaps between its marks, so its centre is a mean and needn't be a level. Weight in a distant band can pull a mark far out, and the centre too.", "Densities of states are of both spins, and are converged to about 5%, except beside narrow peaks and in dips. Those at the Fermi level are averaged over about 0.1 eV, so beside a steep edge they take in its tail.", "The rest of the states lies in shells that aren't named, such as most elements' outer s, or in no orbital, as between the atoms. Most metals' empty p shells aren't projected on, so their neighbours' counts and shares take in part of that weight.", "The d shell of Y is wide enough to take in part of the neighbours' states, so its weight in the filled states and at the Fermi level can be too high.", "The remaining notes are on the crystal's structure and ground state.", "r²SCAN can give a metal moments that are too large, or that the real one lacks, and can choose the wrong order."], "structure": {"cell": {"a": 4.189, "b": 9.411, "c": 12.812}, "sites": [["Y", "2a", 0, 0, 0], ["Y", "4i", 0, 0, 0.2985], ["Mn", "4h", 0, 0.1812, 0.5], ["Ga", "2d", 0.5, 0, 0.5], ["Ga", "8l", 0, 0.2835, 0.1354], ["Ga", "8l", 0, 0.3639, 0.3456]], "relaxed_in": "r²SCAN", "starting_structure": "a calculated one from the Alexandria database"}, "values": {"filled_shells": {"Y 4d": {"electrons_per_atom": 2.2, "centre_eV": -2.67, "lower_mark_eV": -7.5, "upper_mark_eV": -0.5}, "Mn 3d": {"electrons_per_atom": 5.7, "centre_eV": -2.83, "lower_mark_eV": -4.2, "upper_mark_eV": -0.9}, "Ga 4s": {"electrons_per_atom": 1.0, "centre_eV": -7.23, "lower_mark_eV": -10.1, "upper_mark_eV": -2.8}, "Ga 4p": {"electrons_per_atom": 2.3, "centre_eV": -3.62, "lower_mark_eV": -8.2, "upper_mark_eV": -1.1}}, "states_at_the_fermi_level_per_eV_per_atom": 0.29, "mean_states_per_eV_per_atom_in_ranges_from_the_fermi_level": {"−1.5 to 0 eV": 0.4, "−0.3 to 0 eV": 0.33, "0 to 0.3 eV": 0.31, "0 to 1.5 eV": 0.49}, "shares_at_the_fermi_level_percent": {"Ga 4p": 31, "Mn 3d": 30, "Y 4d": 28, "Ga 4s": 5, "the rest": 6}, "states_at_the_fermi_level_per_eV_per_atom_of_its_element": {"Y 4d": 0.38, "Mn 3d": 0.61, "Ga 4s": 0.021, "Ga 4p": 0.14}}, "ground_state": {"method": "r²SCAN", "program": "our DFT code", "energy_above_hull_meV_per_atom": 23, "magnetic_order": "antiferromagnetic"}, "notes_on_the_results": {"notes": ["Within 1.5 eV of the Fermi level the density of states, per eV and atom and averaged over about 0.1 eV, is highest (0.71) at +1.25 eV. Within 1.5 eV of the Fermi level it is lowest (0.29) at the Fermi level."]}, "run_times": {"this_property": ["Our DFT code, r²SCAN single point with density of states (28 atoms, 108 k-points, 560-point k-mesh for the density of states, spin-polarised): 3.3 min on 16 vCPUs (AMD EPYC)."]}}